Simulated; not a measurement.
{"formula": "NaCu3V4O12", "space_group": "Im-3", "property": "Bader charges", "method": {"name": "r²SCAN, with Bader's analysis of the density", "program": "our DFT code", "known_error": "In our tests on over 100 crystals, our DFT code's and VASP's mean charges of an element differed by 0.01 e in the median, and by about 0.3 e at most, in perchlorates, where our DFT code's match a calculation with all the electrons."}, "notes": ["A Bader charge is not an oxidation state: in a salt it's usually smaller, and in an alloy it also counts how the atoms share the space.", "Our own script averages the atoms' charges, and gives any maximum of the density on a bond between two like atoms of a non-metal or metalloid to those atoms.", "Electrons between the atoms, as in an electride, count as an atom's unless the density has a maximum there.", "The remaining notes are on the crystal's structure and ground state.", "r²SCAN binds monovalent Cu in oxides too weakly against divalent Cu and the metal, by about 0.1 eV for each Cu atom in our test against measurement. So it makes Cu₂O unstable against CuO and Cu, though the real one is stable.", "Without a U, r²SCAN can turn an insulating oxide or halide with moments into a metal.", "r²SCAN can give a metal moments that are too large, or that the real one lacks, and can choose the wrong order."], "structure": {"cell": {"a": 7.222}, "sites": [["Na", "2a", 0, 0, 0], ["Cu", "6b", 0, 0.5, 0.5], ["V", "8c", 0.25, 0.25, 0.25], ["O", "24g", 0, 0.186, 0.3028]], "relaxed_in": "r²SCAN", "starting_structure": "a calculated one from the Materials Cloud three-dimensional crystals database, as copied in the data set Massive Atomic Diversity"}, "values": {"mean_charges_e": {"Na": 0.89, "Cu": 1.16, "V": 2.26, "O": -1.12}, "mean_basin_volumes_Å3": {"Na": 7.3, "Cu": 9.1, "V": 6.5, "O": 10.6}}, "ground_state": {"method": "r²SCAN", "program": "our DFT code", "energy_above_hull_meV_per_atom": 33, "magnetic_order": "ferrimagnetic"}, "run_times": {"this_property": ["Our DFT code, r²SCAN single point with Bader charges (20 atoms, 8×8×8 k-mesh, spin-polarised): 29 s on 16 vCPUs (AMD EPYC)."]}}